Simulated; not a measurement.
{"formula": "Rb2TlCrBr6", "space_group": "P2_1/c", "property": "altermagnetism and spin splitting", "method": {"name": "r²SCAN+U+rVV10 (U = 1 eV on Cr)", "program": "dft", "known_error": "Its classing of a given order agreed with a second analysis for all 137 antiferromagnets in our tests, so it is as sure as the calculated order and structure."}, "notes": ["In the calculated order, spins are opposed in all of the Cr–Cr pairs at 7.51 Å and in none at 7.78 Å. The real crystal's pattern can be another.", "The values leave out spin–orbit coupling.", "The remaining notes are on the crystal's structure and ground state.", "In our tests on five chlorides and bromides, the gap in r²SCAN with a U was up to 1.5 eV too narrow.", "r²SCAN+U+rVV10 can choose the wrong magnetic order, or give one to a crystal that really has none."], "values": {"is_altermagnet": false, "largest_spin_moment_within_a_sphere_μB": 2.94, "best_other_order_less_best_altermagnet_meV_per_magnetic_atom": -2.6}, "structure": {"cell": {"a": 7.507, "b": 8.051, "c": 13.411, "beta": 124.46}, "sites": [["Rb", "4e", 0.2829, 0.0763, 0.754], ["Tl", "2a", 0, 0, 0], ["Cr", "2d", 0.5, 0, 0.5], ["Br", "4e", 0.1987, 0.0111, 0.2779], ["Br", "4e", 0.2563, 0.6643, 0.0381], ["Br", "4e", 0.3737, 0.2294, 0.0374]], "relaxed_in": "r²SCAN+U+rVV10 (U = 1 eV on Cr)", "starting_structure": "a calculated one from the Alexandria database"}, "ground_state": {"method": "r²SCAN+U+rVV10", "program": "dft", "energy_above_hull_meV_per_atom": 29, "magnetic_order": "antiferromagnetic"}, "notes_on_the_results": {"notes": ["It isn't an altermagnet, since a translation takes one spin's atoms to the other's, which makes the two spins' bands the same at every k-point. Of the orders that were searched, the best altermagnet lies 2.6 meV per Cr higher. That compares the best order of each sort on the structure and k-points of the search's rougher runs, and so leaves out what each gains by relaxing."]}}